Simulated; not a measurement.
{"formula": "GeNb2O6", "space_group": "Cc", "property": "point defect", "of": {"defect": "W on Nb's site", "site": ["Nb", "4a", 0.3255, 0.2567, 0.0232]}, "method": {"name": "DD-RSH-CAM supercell at one k-point, with the atoms held where r²SCAN left them after a search in PBEsol, and corrected for its size", "program": "VASP 6.6.1, with our DFT code for the band gap and the permittivities, and pydefect 0.10.1 for the correction", "known_error": "Seventeen donors' levels were 0.19 eV from measured ones on average, but the six deeper than 0.1 eV were 0.4 off and the worst 1.7."}, "notes": ["Charges from +1 to −1 were calculated, in a supercell of 72 atoms whose images lie 10.4 Å apart. There, at one mean-value k-point, away from Γ, VASP relaxed twelve defect structures with PBEsol, and then, with r²SCAN, the best at each charge that the defect held. A relaxation stops, often at its first step in the second functional, once it is predicted to gain under 4 meV more in the first or 8 meV in the second, and that gain is counted. One that runs out of steps may have up to 50 meV left. The size correction (after Kumagai and Oba) uses a static permittivity of 20 to 47 by axis. Of two sites it is on the one that is lowest at a charge of +1, by 0.02 eV in PBEsol. Its other charges were started only there, and on another site its levels may differ.", "Only the nearest neighbours are listed, so longer bonds may be left out.", "Spin–orbit coupling is left out, though it is strong in the 5d shell of W, so any level or spin that involves that shell is less sure.", "The remaining notes are on the crystal's structure and ground state.", "The gap in r²SCAN is typically 20 to 30% too narrow, by our tests."], "caution": "Some of these results are doubtful; see the notes after them.", "values": {"host_band_gap_eV": 3.08, "stable_charges": [1, 0], "further_charges_may_be_stable": true, "transition_levels": [{"charges": "+1/0", "above_valence_band_eV": 2.09, "below_conduction_band_eV": 0.99}]}, "structure": {"cell": {"a": 16.862, "b": 4.876, "c": 5.574, "beta": 89.99}, "sites": [["Ge", "4a", 0, 0.1895, 0], ["Nb", "4a", 0.1627, 0.2457, 0.3805], ["Nb", "4a", 0.3255, 0.2567, 0.0232], ["O", "4a", 0.0599, 0.077, 0.2946], ["O", "4a", 0.1321, 0.4588, 0.6309], ["O", "4a", 0.2083, 0.0612, 0.0457], ["O", "4a", 0.2713, 0.4371, 0.3423], ["O", "4a", 0.3483, 0.0415, 0.7598], ["O", "4a", 0.4213, 0.4253, 0.0756]], "relaxed_in": "r²SCAN", "starting_structure": "a guess, made by putting other elements into another crystal's structure, and relaxing or resizing it with learned potentials"}, "ground_state": {"method": "r²SCAN", "program": "our DFT code", "energy_above_hull_meV_per_atom": 17, "magnetic_order": "none"}, "notes_on_the_results": {"notes": ["VASP then ran DD-RSH-CAM on three of the defect's structures and on the perfect cell, with the atoms held. Those are the states that were stable in r²SCAN or might become so, with any other spin that lay lowest in PBEsol but that neither of the two could hold, and the hybrid hasn't tested any other charge. The valence-band top is the perfect cell's highest level, moved by r²SCAN's step from its k-point to the true top, and the gap of 3.1 eV is DD-RSH-CAM's by our DFT code. DD-RSH-CAM's share of exact exchange falls from 100% at short range to 17% at long range, which is the inverse of the crystal's electronic permittivity, and is half way between at 0.4 Å. Where a band edge is made of d levels whose shell isn't full, DD-RSH-CAM's gap can be far too wide: by 1 to 3 eV in the monoxides from MnO to NiO (Liu et al., 2020, J. Phys.: Condens. Matter 32, 015502). In our tests it is 0.7 eV too wide in TiO₂, whose shell is empty, and in LiCoO₂, whose cobalt has no moment, it is 6.5 eV where HSE06 gives 4.2.", "As the Fermi level rises through the gap, the defect's charge goes from +1 to 0. (+1/0) lies 2.09 eV above the valence-band top and 0.99 eV below the conduction-band bottom. No negative state was found to be stable in the gap.", "Counting from the valence-band top, the study from r²SCAN's energies, in HSE06's gap of 2.7 eV, has (+1/0) at 1.99 eV. That puts (+1/0) 0.70 eV below HSE06's conduction-band bottom.", "At a charge of +1, it has 6 O at 1.78 to 2.09 Å, where Nb had 6 O at 1.84 to 2.20 Å. At a charge of 0, with one unpaired electron and 60% of the atoms' spin on one W, it has 6 O at 1.79 to 2.09 Å, where Nb had 6 O at 1.84 to 2.20 Å.", "At a charge of 0, DD-RSH-CAM leaves a force of 1.2 eV/Å, net of any in the perfect cell, on an atom, so that state might gain up to some tenths of an eV by relaxing.", "Where W has a partly filled d or f shell, its levels are less sure, since its structures and spins come from semilocal functionals, and a hybrid too can misplace such a shell. At a charge of −1 the extra electrons spread widely from each of the search's usual starting structures that settled in PBEsol, whose conduction band lies too low. So four distorted starting structures were relaxed again at a k-point where that band lies 0.09 eV higher. None gave a settled structure with those electrons localised in the gap. A DX centre isn't ruled out."]}, "run_times": {"this_property": ["Our DFT code, r²SCAN DFPT permittivity and Born charges with their ground state (18 atoms, 72 k-points, further k-points of its own for the field's response): 26 s on 16 vCPUs (AMD EPYC).", "Our DFT code, RPA@r²SCAN dielectric matrix at one q-point with its ground state (18 atoms, 6 k-points, 956 empty bands, 150 eV screening cutoff): 63 s on 16 vCPUs (Intel Xeon).", "Our DFT code, DD-RSH-CAM single point (18 atoms, 36 k-points): 35 s on 16 vCPUs (AMD EPYC).", "Our DFT code, DD-RSH-CAM's screened stand-in single point with band energies (18 atoms, 36 k-points, bands at 2 k-points): 2.6 min on 16 vCPUs (Intel Xeon).", "Our DFT code, r²SCAN single point (18 atoms, 36 k-points): 14 s on 4 vCPUs (Intel Xeon).", "Our DFT code, HSE06 single point with band energies (18 atoms, 36 k-points, bands at 2 k-points): 46 s on 16 vCPUs (AMD EPYC).", "Our DFT code, r²SCAN single point with band energies (18 atoms, 100 k-points, bands at 4 k-points): 39 s on 4 vCPUs (Intel Xeon).", "Our DFT code, r²SCAN DFPT Γ-point phonons, permittivity and Born charges with their ground state (18 atoms, 72 k-points, further k-points of its own for the field's response): 89 s on 16 vCPUs (AMD EPYC).", "pydefect, finite-size charge corrections, 20 runs: 1 to 4 s each on 4 vCPUs (AMD EPYC), summing to 45 s.", "Its runs, timed or not, include those on the perfect crystal, and the semilocal search for the defect's structures."]}}